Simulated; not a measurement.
{"formula": "Pb2PuCl8", "space_group": "C2/m", "property": "effective masses", "method": {"name": "r²SCAN+rVV10 without spin–orbit coupling or phonons, as the bare bands' conductivity masses, averaged over each edge's carriers at 300 K", "program": "The DFT code and BoltzTraP2 26.3.1"}, "notes": ["A carrier's mass is the harmonic mean over directions.", "The distance to the next band is the least at one k-point, among the states within 0.1 eV of the edge.", "A density-of-states mass is that of one band with both spins which would hold as many carriers.", "The moments are held in their order, which a real crystal may have lost at 300 K. Another order, even of nearly the same energy, can halve or double a heavy mass.", "Values are capped at 50 mₑ. A heavier mass is only rough, and the interpolation's noise can make it far too light.", "In reality an actinide's 5f bands are much changed by spin–orbit coupling and by correlation, which are left out, so the figures for any edge that is made of them are only a rough guide.", "Coordinates of k are in the reciprocal axes of the conventional cell.", "The remaining notes are on the crystal's structure and ground state.", "A partly filled 5f shell has several states in r²SCAN, and a calculation can end in one that is up to 0.1 eV per atom above the lowest, with another gap and another ranking of the magnetic orders.", "r²SCAN+rVV10 can choose the wrong magnetic order, or give one to a crystal that really has none."], "caution": "Some of these results are doubtful; see the notes after them.", "values": {"electron_mass_mₑ": "over 50", "electron_masses_by_direction_mₑ": {"at 6° from a": 32, "at 6° from the normal to the ab plane": "over 50", "along b": "over 50"}, "electron_density_of_states_mass_mₑ": 16, "effective_density_of_conduction_states_at_300_K_per_cm3": 1.6e+21, "conduction_bottom_at": "zone-boundary point k = (1, 0, −0.5)", "distance_to_the_next_conduction_band_of_its_spin_eV": 0.24, "distance_to_the_conduction_bottom_of_the_other_spin_eV": 1.04, "hole_mass_mₑ": 3.9, "hole_masses_by_direction_mₑ": {"at 11° from a": 2.0, "at 11° from the normal to the ab plane": 4.3, "along b": 42}, "hole_density_of_states_mass_mₑ": 5.9, "effective_density_of_valence_states_at_300_K_per_cm3": 3.6e+20, "valence_top_at": "near k = (0.37, 0.41, 0.11)", "distance_to_the_next_valence_band_of_its_spin_eV": 0.12, "distance_to_the_valence_top_of_the_other_spin_eV": 0.33}, "structure": {"cell": {"a": 12.194, "b": 9.103, "c": 6.057, "beta": 108.24}, "sites": [["Pb", "4i", 0.3487, 0, 0.6041], ["Pu", "2a", 0, 0, 0], ["Cl", "4i", 0.1259, 0, 0.7368], ["Cl", "4i", 0.4147, 0, 0.1973], ["Cl", "8j", 0.1496, 0.1926, 0.2467]], "relaxed_in": "r²SCAN+rVV10", "starting_structure": "a calculated one from the Alexandria database"}, "ground_state": {"method": "r²SCAN+rVV10", "program": "dft", "energy_above_hull_meV_per_atom": 49, "magnetic_order": "ferromagnetic", "kind_of_order_is_decided_in_this_method": false}, "notes_on_the_results": {"notes": ["Electrons, whose edge lies at the zone-boundary point k = (1, 0, −0.5): 31.7 mₑ at 6° from a, 94 at 6° from the normal to the ab plane and 190 along b, with a harmonic mean of 63. Their density-of-states mass, that of one band with both spins which would hold as many carriers as all their valleys do, is 16.0 mₑ. At the edge's own wavevector, the next band of its spin lies 0.25 eV higher. Among the states within 0.1 eV of the edge, that vertical distance falls to about 0.24 eV. The other spin's edge lies about 1.04 eV higher.", "HSE06 puts the valence top at zone-boundary point k = (1, 0, −0.5), so the holes' masses may differ from these.", "The gap of these bands, 1.06 eV, is well under HSE06's, 2.26, so their edges may be other states than the real ones, or have other shapes.", "The remaining notes are on the crystal's structure and ground state.", "The ground state's moments on plutonium are the spins alone, without the orbital moments that spin–orbit coupling brings. The real moments on plutonium, and their order, may be quite different, or they may vanish.", "The magnetic order is undecided, since the lowest states are too close to rank with confidence.", "The magnetic order is in doubt, since the runs that ranked the orders may have filled the orbitals differently.", "r²SCAN puts the filled 5f levels of plutonium too high and the empty ones too low, so the real gap may be much wider than r²SCAN's, as it was by 1.5 to 2 eV in our tests of three dioxides. The ground state leaves out spin–orbit coupling, which may narrow or close its gap."], "on_the_method": {"known_error": "We have no test on magnets or on bands as narrow as its electrons' and holes', whose masses depend strongly on the functional, and whose real carriers often hop as small polarons."}}, "run_times": {"this_property": ["r²SCAN+rVV10 single point with band energies, 6 runs (11 atoms, 126 k-points, spin-polarised): from 25 s (bands at 2 k-points) to 1.8 min (bands at 268 k-points) on 16 vCPUs, summing to 6.3 min.", "BoltzTraP2, band interpolation and Boltzmann transport (11 atoms, 9 bands, 572 irreducible k-points): 6 s on 4 vCPUs (Intel Xeon).", "Together these used 1.7 vCPU-hours."]}}